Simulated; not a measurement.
{"formula": "B8O", "space_group": "Pm", "property": "band gap", "method": {"name": "HSE06, without phonons or spin–orbit coupling, but for the values that name the coupling", "program": "dft", "known_error": "In our tests on 150 semiconductors to which it gave 1 to 4 eV, HSE06 missed the measured gap by 0.3 eV on average, and was up to about 1 eV too narrow in ionic ones."}, "notes": ["Whether the gap is direct is left open, since the calculated cell is nearly 2 copies of a smaller one, whose bands it folds together."], "values": {"band_gap_eV": 2.88, "gap_type": null, "least_direct_gap_eV": null, "band_gap_with_spin_orbit_eV": 2.88}, "structure": {"cell": {"a": 5.121, "b": 5.3, "c": 7.338, "beta": 92.4}, "sites": [["B", "1a", 0, 0, 0], ["B", "1a", 0.2106, 0, 0.2024], ["B", "1a", 0.4521, 0, 0.7972], ["B", "1a", 0.6708, 0, 0.9961], ["B", "1b", 0.156, 0.5, 0.5068], ["B", "1b", 0.4852, 0.5, 0.5048], ["B", "1b", 0.6804, 0.5, 0.72], ["B", "1b", 0.9502, 0.5, 0.3018], ["B", "2c", 0.1636, 0.169, 0.8324], ["B", "2c", 0.1951, 0.2651, 0.0609], ["B", "2c", 0.4758, 0.2799, 0.9285], ["B", "2c", 0.5044, 0.1698, 0.1641], ["B", "2c", 0.6579, 0.3337, 0.3352], ["B", "2c", 0.681, 0.2391, 0.5662], ["B", "2c", 0.9648, 0.2373, 0.443], ["B", "2c", 0.986, 0.3345, 0.6756], ["O", "1a", 0.0869, 0, 0.3827], ["O", "1a", 0.5645, 0, 0.6191], ["O", "1b", 0.0735, 0.5, 0.1232]], "relaxed_in": "r²SCAN", "starting_structure": "a calculated one from the Materials Project"}, "ground_state": {"method": "r²SCAN", "program": "dft", "energy_above_hull_meV_per_atom": 20, "band_gap_eV": 2.19, "magnetic_order": "none"}, "notes_on_the_results": {"notes": ["Spin–orbit coupling doesn't change the gap in r²SCAN on this structure, and so is taken not to change HSE06's."]}, "run_times": {"this_property": ["HSE06 single point with band energies (27 atoms, 54 k-points, bands at 4 k-points): 21 s on 16 vCPUs (AMD EPYC).", "r²SCAN+SOC single point with band energies (27 atoms, 48 k-points, with a search for the band edges over many further k-points): 47 s on 16 vCPUs (AMD EPYC).", "Together these used 18 vCPU-minutes.", "Of these, the runs added for a study of the band edges with spin–orbit coupling (methods run: r²SCAN+SOC) used 13 vCPU-minutes.", "A calculation may also rest on runs that weren't added for it."]}}